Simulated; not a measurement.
{"formula": "Sr2Zn4In3Al", "space_group": "P-4m2", "property": "Bader charges", "method": {"name": "r²SCAN, with Bader's analysis of the density", "program": "our DFT code", "known_error": "In our tests on over 100 crystals, our DFT code's and VASP's mean charges of an element differed by 0.01 e in the median, and by about 0.3 e at most, in perchlorates, where our DFT code's match a calculation with all the electrons."}, "notes": ["Sites are numbered by element in the order of the structure's list, and are given only where an element's atoms differ by 0.05 e or more.", "A Bader charge is not an oxidation state: in a salt it's usually smaller, and in an alloy it also counts how the atoms share the space.", "Our own script averages the atoms' charges, and gives any maximum of the density on a bond between two like atoms of a non-metal or metalloid to those atoms.", "Electrons between the atoms, as in an electride, count as an atom's unless the density has a maximum there."], "structure": {"cell": {"a": 4.492, "c": 11.408}, "sites": [["Sr", "2g", 0, 0.5, 0.2502], ["Zn", "1a", 0, 0, 0], ["Zn", "1b", 0.5, 0.5, 0], ["Zn", "2g", 0, 0.5, 0.6331], ["In", "1c", 0.5, 0.5, 0.5], ["In", "2g", 0, 0.5, 0.8665], ["Al", "1d", 0, 0, 0.5]], "relaxed_in": "r²SCAN", "starting_structure": "a calculated one from the Alexandria database"}, "values": {"mean_charges_e": {"Sr": 1.37, "Zn": -0.46, "In": -0.41, "Al": 0.31}, "charges_of_unlike_sites_e": {"Zn1": -0.22, "Zn2": -0.22, "Zn3": -0.69, "In1": -0.28, "In2": -0.47}, "mean_basin_volumes_Å3": {"Sr": 20.2, "Zn": 21.7, "In": 27.6, "Al": 20.1}}, "ground_state": {"method": "r²SCAN", "program": "our DFT code", "energy_above_hull_meV_per_atom": 60, "magnetic_order": "none"}, "run_times": {"this_property": ["Our DFT code, r²SCAN single point with Bader charges (10 atoms, 384 k-points): 32 s on 4 vCPUs (AMD EPYC)."]}}